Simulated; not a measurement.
{"formula": "CaGa2O4", "space_group": "Pna2_1", "property": "the electronic and static permittivities, Born charges and optical vibrations at Γ", "method": {"name": "the dielectric response, starting from the crystal as relaxed in PBE", "program": "our DFT code", "run_in": "PBE", "as_run": ["Our DFT code calculated the response to a field and the vibrations at Γ by perturbation theory in PBE, for the relaxed crystal."], "by_quantity": ["birefringence: PBE, of the electrons alone, at long wavelengths; in size", "refractive index: PBE, of the electrons alone, at long wavelengths"], "in_general": "Perturbation theory gives the electronic permittivity and, except in most magnets, the Born charges. Where it can't take the ground state's functional, another stands in. Harmonic vibrations give the ions' part. Against measurements, r²SCAN's electronic permittivity was typically 5% off (HSE06's 2%), at worst 31% high or 66% low, and the top frequency 3%. Across 120 crystals, r²SCAN's static permittivity was typically 4% off below 20, and 21% above. Our DFT code gives the electrons' response and force constants. A repeat uses VASP. Our own scripts take slopes where runs give only forces or Berry phases, impose symmetry and sum rules, find the modes, and apply Gonze and Lee's formulas."}, "notes": ["Our DFT code calculated the response to a field and the vibrations at Γ by perturbation theory in PBE, for the relaxed crystal."], "structure": {"cell": {"a": 10.433, "b": 7.86, "c": 9.263}, "sites": [["Ca", "4a", 0.1127, 0.0082, 0], ["Ca", "4a", 0.1826, 0.4974, 0.0466], ["Ga", "4a", 0.0958, 0.6826, 0.6688], ["Ga", "4a", 0.114, 0.2846, 0.6693], ["Ga", "4a", 0.1313, 0.6916, 0.3417], ["Ga", "4a", 0.1502, 0.2419, 0.3428], ["O", "4a", 0.0288, 0.477, 0.6054], ["O", "4a", 0.0395, 0.2373, 0.8482], ["O", "4a", 0.0446, 0.1748, 0.192], ["O", "4a", 0.0889, 0.1359, 0.5119], ["O", "4a", 0.1842, 0.6502, 0.8388], ["O", "4a", 0.2005, 0.4706, 0.3182], ["O", "4a", 0.2075, 0.7465, 0.5196], ["O", "4a", 0.2056, 0.7914, 0.1742]], "relaxed_in": "PBE", "starting_structure": "a measured one from the Crystallography Open Database"}, "values": {"electronic_permittivity": 3.53, "static_permittivity": 12.3, "refractive_index": 1.88, "birefringence": 0.047, "lowest_optical_vibration_at_Γ_in_cm⁻¹": 55, "highest_vibration_at_Γ_without_the_longitudinal_shift_in_cm⁻¹": 713, "highest_vibration_at_Γ_with_the_longitudinal_shift_in_cm⁻¹": 737}, "notes_on_the_results": {"notes": ["Electronic permittivity ε∞, with the ions held: 3.57 along a, 3.43 along b and 3.60 along c, with a mean of 3.53. Well below the gap and above the vibrations, the mean gives a refractive index of 1.880, and the birefringence is 0.047.", "Born charges in e, as means over directions, with their range over an element's sites: Ca +2.42 to +2.54, Ga +2.63 to +2.78, O −2.00 to −1.92.", "Static permittivity, with the ions free and the cell held: 11.4 along a, 13.2 along b and 12.2 along c, with a mean of 12.3. Of the 8.73 that the ions add to the mean, 0.82 comes from the vibration at 99 cm⁻¹ (kinetic energy 34% O, 33% Ca and 32% Ga). The lowest vibration that adds 0.1 or more is at 55 cm⁻¹ (55% Ga, 28% O and 17% Ca), and adds 0.14. The polar vibrations' mean frequency, weighted by what each adds and taken over inverse squares, is 144 cm⁻¹.", "Optical vibrations at Γ, without the longitudinal shift, run from 55 to 713 cm⁻¹, and number 165. The lowest one's kinetic energy is 55% Ga, 28% O and 17% Ca, and the highest one's 93% O. With the field that a long polar wave brings, the highest frequency in any direction is 737 cm⁻¹."]}, "run_times": {"this_calculation": ["Our DFT code, PBE DFPT Γ-point phonons, permittivity and Born charges with their ground state (56 atoms, 3×3×3 k-mesh, 4×4×4 k-mesh for the field's response in a reduced basis): 98 min on 16 vCPUs (AMD EPYC)."]}}